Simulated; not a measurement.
{"formula": "Na2SrUTe4", "space_group": "I-4m2", "property": "electric field gradients and quadrupole couplings", "method": {"name": "r²SCAN+rVV10", "program": "dft", "known_error": "In our tests on 74 crystals, none a known magnet or with a U, 83 quadrupole couplings lay typically 10% from the measured ones, but small ones can be far off, and in four salts with nearly degenerate d orbitals Fe's Mössbauer splittings were mostly 1.6 to 3 times too large."}, "notes": ["The gradients are for atoms at rest. Vzz is the tensor's principal value of largest size. A coupling is the size of eQVzz/h, for the isotope's tabulated quadrupole moment Q (Stone, IAEA, INDC(NDS)-0833, 2021). A site's number counts its element's sites in the structure's order.", "Spin–orbit coupling is left out, which can move the gradients at and beside U and Te. In our tests it moved some heavy elements' by next to nothing, and Bi's in Bi₂Se₃ by over half.", "The remaining notes are on the crystal's structure and ground state.", "A partly filled 5f shell has several states in r²SCAN, and a calculation can end in one that is up to 0.1 eV per atom above the lowest, with another gap and another ranking of the magnetic orders.", "The ground state's moments on uranium are the spins alone, without the orbital moments that spin–orbit coupling brings. The real moments on uranium, and their order, may be quite different, or they may vanish.", "With moments on an open 5f shell, the gap in r²SCAN+rVV10 was typically one to two thirds of HSE06's in our tests, both without spin–orbit coupling, which may narrow them.", "With spin–orbit coupling a gap in r²SCAN+rVV10 is usually too narrow, so it needn't be nearer the real one than the gap without.", "r²SCAN+rVV10 can choose the wrong magnetic order, or give one to a crystal that really has none."], "caution": "The crystal's structure or ground state is in some doubt; see the notes after the results.", "values": {"sites": {"Na1": {"Vzz_1e21_V_per_m2": 0.151, "asymmetry": 0.07, "Vzz_axis": "along c (towards a neighbouring Te)", "isotope": "23Na", "quadrupole_coupling_size_MHz": 0.38, "highest_NQR_line_MHz": 0.19}, "Na2": {"Vzz_1e21_V_per_m2": 0.83, "asymmetry": 0.03, "Vzz_axis": "along c (towards a neighbouring Te)", "isotope": "23Na", "quadrupole_coupling_size_MHz": 2.1, "highest_NQR_line_MHz": 1.05}, "Sr": {"Vzz_1e21_V_per_m2": 0.58, "asymmetry": 0.12, "isotope": "87Sr", "quadrupole_coupling_size_MHz": 4.3, "highest_NQR_line_MHz": 0.717}, "U": {"Vzz_1e21_V_per_m2": null}, "Te1": {"Vzz_1e21_V_per_m2": 7.8, "asymmetry": 0.02}, "Te2": {"Vzz_1e21_V_per_m2": 4.94, "asymmetry": 0.52}}}, "structure": {"cell": {"a": 6.374, "c": 13.067}, "sites": [["Na", "2a", 0, 0, 0], ["Na", "2c", 0, 0.5, 0.25], ["Sr", "2b", 0, 0, 0.5], ["U", "2d", 0, 0.5, 0.75], ["Te", "4e", 0, 0, 0.2484], ["Te", "4f", 0, 0.5, 0.5208]], "relaxed_in": "r²SCAN+rVV10", "starting_structure": "a calculated one from the Alexandria database"}, "ground_state": {"method": "r²SCAN+rVV10", "program": "dft", "energy_above_hull_meV_per_atom": 48, "magnetic_order": "antiferromagnetic"}, "notes_on_the_results": {"notes": ["In 10²¹ V/m², Vzz comes out as −9.95 (asymmetry 0.47) at U. That isn't given as a value, since the f shell may be partly filled, and this calculation can't be relied on for which of its orbitals are filled.", "The gradients are those of the magnetic state, whose order, uneven filling of the orbitals or slight distortion can give a site a gradient or an asymmetry that the structure's symmetry forbids. Where it makes a site's atoms differ, the largest is given. Vzz runs from +6.55 to +7.80 at Te1. An NQR line leaves out the hyperfine field of that order, which would split it.", "The remaining notes are on the crystal's structure and ground state.", "In its magnetic order, a distortion strains the crystal by up to 0.2%, which is averaged out in the structure that is given."]}, "run_times": {"this_property": ["r²SCAN+rVV10 single point with electric field gradients (16 atoms, 81 k-points, spin-polarised): 15 min on 16 vCPUs (Intel Xeon)."]}}